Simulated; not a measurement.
{"material": "amorphous SiO₂/largely crystalline HfO₂ with an oxide layer of 50% Gd and 50% Ta", "family": "dipole layers between amorphous silica and largely crystalline hafnia", "design": {"dopant": "Gd", "codopant": "Ta", "share": 50}, "added_cations_1e14_per_cm2": {"Gd": 3.63, "Ta": 3.63}, "method": "Learned potentials made this structure. NEP89 quenched the two films, and PET-MAD relaxed them, and then, with every mass set to 25 u, melted the middle of the stack at 5000 K, held it at 3200 K for 4.5 ps, cooled it to 1400 K in 9 ps and then to 100 K, and relaxed it. r²SCAN in VASP at 420 eV (PAW, Γ point, dipole correction) then relaxed it for up to 12 steps, towards 0.12 eV/Å. Atoms tagged 0 stayed where the potentials put them, and those tagged 2 moved as one body. A threshold shift is the vacuum step of a blank, which is the same stack with a layer of HfO₂, less this stack's. The learned potential is poor for open 4f shells, so it melted Y in place of Gd, and only the DFT relaxation tells the two apart. There Gd is trivalent, with its 4f electrons held in the core, so their levels are left out of the gap. Our DFT code has no PAW file of Eu, Gd or Yb with 4f in the core, so VASP calculated these cells. The undoped ones are our DFT code's.", "check_against_measurements": "This method missed its check: for six elements, differences between mean shifts were 0.32 V off, where 0.25 was allowed and predicting no change gives 0.44. That supports a large change's direction, and not its size. The other quantities are unchecked. Measured with Gd alone, in other stacks: about −0.35 V from a cap of unknown dose, though +0.11 V without the gate's silicon overlayer (Caraveo-Frescas et al., Applied Physics Letters, 2012).", "limits": "There is no silicon channel, gate metal or fixed charge, and the layer was put at the interface by hand. The potentials have no explicit long-range electrostatics. PET-MAD's energies favour large dipoles more than r²SCAN's do, so it probably exaggerates differences between layers. The slab's free faces can set its gap. The melt's height is fixed by an assumed volume for each oxide, which the added thickness mostly repeats.", "note": "This is one small glass. Its step scatters from glass to glass by 0.6 to 1.2 V, depending on the layer, so only the mean of many is a prediction. A state's shares are of its weight inside VASP's PAW spheres, and another division would give other shares.", "zero_of_the_shifts": "The blank only adds HfO₂ to HfO₂, which should shift nothing, yet its vacuum step lies 0.26 ± 0.05 V from that of the stack with no layer, for an unknown cause. So the zero of these shifts is unsure by about that much, and those from the blank were mostly more negative than the measured ones. This layer's mean shift is negative from the blank and positive from the stack with no layer, so the calculation doesn't show which way it moves a threshold.", "threshold_shift_of_all_cells_V": {"mean": -0.164, "standard_error": 0.07, "cells": 128, "mean_from_the_stack_with_no_layer": 0.1}, "r2SCAN": {"vacuum_step_hafnia_less_silica_eV": -0.364, "slab_gap_eV": 4.08, "highest_filled_state_shares": {"O": 0.96, "Si": 0.0, "Hf": 0.02, "Gd": 0.02, "Ta": 0.01}, "lowest_empty_state_shares": {"O": 0.14, "Si": 0.0, "Hf": 0.86, "Gd": 0.0, "Ta": 0.01}, "threshold_shift_V": -1.49, "largest_force_left_eV_per_angstrom": 0.2, "dopants": {"Gd": {"effective_coordination_number": 5.74, "oxygen_bond_angstrom": 2.303, "share_of_its_oxygens_on_Si": 0.25, "share_of_its_oxygens_on_Hf": 0.55}, "Ta": {"effective_coordination_number": 5.04, "oxygen_bond_angstrom": 1.948, "share_of_its_oxygens_on_Si": 0.32, "share_of_its_oxygens_on_Hf": 0.55}}, "Si_O_Si_bridges": 43, "oxygens_on_one_Si": 9, "O_O_bonds": 0}, "structure_from_the_learned_potentials": {"cell_angstrom": [10.5, 10.5, 30.0], "elements": "O O O O O O O O O O Si O O Si O Si O Si Si Si O O Si O Si Si O O O O O O O O O Si Si Si Si O O O O Si Si Si Si O O O O O O Si O Si Si Si O Si Si O O O Si O O O O O O O Hf O O Hf O O O Hf Hf O Hf O Hf Hf Hf Hf O Hf O O Hf O O O Hf Hf Hf O O O O O O O O O O O O Hf Hf O Hf Hf O O O Hf O O Hf O O O O O Hf O O O O O O Hf O O Hf O O O O Hf Gd O O O Ta O O Ta O Ta O O O Ta O Gd O O Gd O O O Gd O", "tags": "000000101001100110010111001110000001011111110011010100101011101010111111111211222211112211212122112222211112221211221211111121212122122122112222111111111111111111111111", "positions_angstrom": [[5.554, 1.892, 6.456], [6.562, 4.452, 5.948], [10.26, 9.547, 7.894], [0.335, 1.472, 9.013], [4.855, 10.169, 7.821], [3.696, 0.195, 5.48], [8.055, 3.36, 9.314], [0.95, 10.071, 5.567], [8.051, 8.671, 13.705], [6.982, 8.707, 7.922], [5.445, 3.518, 6.751], [0.669, 6.519, 16.168], [2.967, 2.0, 12.55], [2.313, 3.588, 6.384], [0.058, 5.784, 8.159], [3.481, 7.382, 9.852], [9.871, 1.382, 15.894], [0.138, 5.9, 6.545], [1.889, 1.726, 8.616], [3.426, 8.817, 12.526], [4.656, 7.613, 8.726], [2.098, 7.15, 9.035], [0.632, 9.404, 13.365], [5.126, 1.344, 11.12], [2.177, 0.62, 5.94], [10.296, 10.442, 9.222], [5.164, 5.04, 13.14], [9.382, 7.204, 18.018], [9.251, 2.37, 11.541], [8.821, 9.131, 5.863], [3.919, 3.954, 6.293], [5.776, 3.847, 8.341], [0.394, 7.495, 6.195], [2.238, 0.575, 7.549], [6.264, 9.827, 5.68], [5.727, 10.407, 11.518], [7.304, 8.705, 6.308], [3.674, 2.063, 11.112], [0.926, 6.098, 9.443], [10.309, 6.797, 10.372], [8.761, 0.61, 9.567], [6.642, 5.071, 10.708], [3.261, 8.586, 10.904], [2.914, 4.793, 11.146], [7.601, 5.665, 6.391], [6.919, 4.729, 9.144], [8.392, 9.619, 12.486], [2.15, 9.771, 12.955], [7.612, 5.646, 8.013], [3.798, 6.093, 10.748], [9.173, 5.46, 5.944], [9.808, 10.413, 12.932], [2.057, 3.175, 7.932], [10.387, 9.056, 6.351], [7.141, 1.279, 15.002], [5.102, 0.3, 6.337], [6.629, 4.921, 12.408], [5.566, 8.991, 8.687], [1.583, 4.836, 10.174], [7.475, 7.237, 14.166], [8.749, 2.16, 10.097], [7.103, 7.134, 5.854], [7.523, 6.201, 12.914], [1.957, 2.213, 5.518], [10.187, 8.204, 11.067], [1.336, 4.87, 6.034], [5.869, 9.486, 10.192], [7.206, 3.561, 13.093], [3.897, 3.594, 10.689], [0.426, 9.495, 10.351], [2.758, 1.423, 9.927], [7.22, 0.176, 12.156], [7.229, 0.277, 16.731], [0.32, 3.246, 13.941], [8.489, 9.939, 20.355], [1.348, 7.284, 22.987], [10.218, 2.266, 19.158], [8.537, 2.166, 20.933], [8.347, 5.918, 24.463], [10.098, 4.619, 24.092], [4.85, 2.034, 22.99], [4.85, 5.915, 24.459], [9.527, 4.008, 20.379], [1.133, 4.269, 20.256], [1.756, 2.674, 18.887], [4.999, 8.47, 19.258], [6.596, 9.867, 24.089], [6.6, 4.622, 24.09], [6.161, 9.92, 18.33], [6.812, 0.468, 20.072], [6.596, 8.395, 22.697], [5.783, 5.275, 15.821], [1.347, 2.033, 22.992], [1.496, 7.014, 20.958], [1.346, 8.724, 24.512], [8.346, 0.666, 24.467], [2.121, 5.31, 16.796], [10.052, 0.636, 20.425], [10.096, 9.869, 24.09], [3.098, 3.144, 22.706], [10.098, 3.145, 22.704], [8.344, 8.724, 24.509], [4.851, 3.475, 24.517], [2.365, 6.298, 18.592], [0.475, 9.199, 17.359], [4.792, 7.128, 20.83], [4.512, 4.486, 20.431], [4.844, 0.665, 24.462], [10.098, 8.394, 22.7], [3.098, 8.396, 22.7], [3.273, 3.92, 18.167], [8.347, 7.283, 22.985], [2.707, 5.501, 20.408], [1.662, 0.909, 17.993], [4.847, 7.283, 22.986], [3.099, 4.619, 24.092], [5.017, 9.976, 20.607], [1.348, 5.914, 24.461], [0.518, 9.247, 14.942], [6.207, 5.617, 20.308], [0.865, 3.618, 17.192], [3.476, 6.702, 16.111], [1.031, 0.398, 16.221], [1.432, 1.681, 20.891], [8.348, 3.476, 24.517], [8.414, 6.773, 15.409], [10.095, 5.866, 22.505], [9.068, 4.441, 18.492], [8.348, 2.032, 22.992], [5.885, 2.19, 20.196], [1.347, 3.472, 24.52], [3.09, 0.617, 22.506], [8.163, 5.358, 20.707], [3.098, 5.868, 22.506], [10.093, 0.616, 22.507], [2.889, 0.094, 20.395], [4.847, 8.723, 24.513], [6.595, 0.617, 22.506], [9.385, 2.837, 17.292], [3.124, 9.008, 19.041], [1.344, 0.664, 24.464], [6.599, 5.867, 22.502], [6.6, 3.146, 22.703], [3.096, 9.87, 24.09], [7.592, 5.682, 17.289], [0.292, 8.041, 12.554], [5.452, 2.192, 17.153], [2.208, 1.52, 15.064], [4.966, 3.05, 18.753], [6.337, 4.377, 18.635], [8.077, 3.698, 16.044], [9.842, 7.944, 16.408], [3.09, 4.308, 15.147], [4.528, 6.257, 14.669], [3.55, 7.483, 13.404], [6.322, 6.966, 18.768], [8.651, 8.692, 11.181], [2.129, 3.102, 13.943], [8.035, 1.359, 18.135], [8.904, 2.223, 13.74], [8.398, 9.288, 16.364], [1.006, 9.743, 20.382], [1.002, 7.978, 19.091], [3.549, 1.744, 19.488], [5.943, 7.543, 14.6], [4.801, 9.697, 12.63], [6.066, 3.22, 15.203], [2.389, 4.594, 12.625]]}, "structure_after_r2SCAN": {"cell_angstrom": [10.5, 10.5, 30.0], "elements": "O O O O O O O O O O Si O O Si O Si O Si Si Si O O Si O Si Si O O O O O O O O O Si Si Si Si O O O O Si Si Si Si O O O O O O Si O Si Si Si O Si Si O O O Si O O O O O O O Hf O O Hf O O O Hf Hf O Hf O Hf Hf Hf Hf O Hf O O Hf O O O Hf Hf Hf O O O O O O O O O O O O Hf Hf O Hf Hf O O O Hf O O Hf O O O O O Hf O O O O O O Hf O O Hf O O O O Hf Gd O O O Ta O O Ta O Ta O O O Ta O Gd O O Gd O O O Gd O", "tags": "000000101001100110010111001110000001011111110011010100101011101010111111111211222211112211212122112222211112221211221211111121212122122122112222111111111111111111111111", "positions_angstrom": [[5.554, 1.892, 6.456], [6.562, 4.452, 5.948], [10.26, 9.547, 7.894], [0.335, 1.472, 9.013], [4.855, 10.169, 7.821], [3.696, 0.195, 5.48], [8.036, 3.374, 9.322], [0.95, 10.071, 5.567], [7.99, 8.937, 13.649], [6.982, 8.707, 7.922], [5.445, 3.518, 6.751], [0.678, 6.931, 16.313], [3.065, 2.171, 12.534], [2.313, 3.588, 6.384], [0.058, 5.784, 8.159], [3.452, 7.469, 9.822], [10.016, 1.725, 15.794], [0.138, 5.9, 6.545], [1.889, 1.726, 8.616], [3.421, 8.984, 12.443], [4.656, 7.613, 8.726], [2.061, 7.224, 9.02], [0.635, 9.572, 13.317], [5.15, 1.459, 10.991], [2.177, 0.62, 5.94], [10.296, 10.442, 9.222], [5.229, 5.179, 13.122], [9.248, 7.597, 17.983], [9.355, 2.444, 11.49], [8.821, 9.131, 5.863], [3.919, 3.954, 6.293], [5.776, 3.847, 8.341], [0.394, 7.495, 6.195], [2.238, 0.575, 7.549], [6.264, 9.827, 5.68], [5.74, 10.532, 11.434], [7.304, 8.705, 6.308], [3.699, 2.171, 11.063], [0.908, 6.154, 9.442], [10.308, 6.838, 10.401], [8.766, 0.629, 9.567], [6.656, 5.196, 10.664], [3.261, 8.717, 10.824], [2.948, 4.887, 11.084], [7.601, 5.665, 6.391], [6.919, 4.729, 9.144], [8.403, 9.804, 12.399], [2.135, 9.931, 12.842], [7.612, 5.646, 8.013], [3.8, 6.202, 10.722], [9.173, 5.46, 5.944], [9.829, 10.561, 12.832], [2.057, 3.175, 7.932], [10.387, 9.056, 6.351], [7.178, 1.538, 14.96], [5.102, 0.3, 6.337], [6.677, 5.126, 12.356], [5.566, 8.991, 8.687], [1.592, 4.897, 10.15], [7.45, 7.484, 14.088], [8.767, 2.185, 10.09], [7.103, 7.134, 5.854], [7.531, 6.446, 12.831], [1.957, 2.213, 5.518], [10.18, 8.247, 11.098], [1.336, 4.87, 6.034], [5.882, 9.533, 10.168], [7.316, 3.784, 13.0], [3.906, 3.689, 10.583], [0.442, 9.504, 10.342], [2.745, 1.474, 9.941], [7.238, 0.351, 12.014], [7.14, 0.647, 16.751], [0.436, 3.451, 13.865], [8.472, 10.303, 20.325], [1.348, 7.672, 22.89], [10.244, 2.627, 19.067], [8.542, 2.508, 20.848], [8.348, 6.306, 24.366], [10.098, 5.007, 23.995], [4.85, 2.423, 22.893], [4.85, 6.303, 24.362], [9.533, 4.324, 20.256], [1.143, 4.632, 20.152], [1.772, 3.022, 18.81], [4.984, 8.809, 19.216], [6.596, 10.256, 23.992], [6.601, 5.01, 23.993], [6.164, 10.282, 18.402], [6.746, 0.753, 20.204], [6.597, 8.783, 22.6], [5.76, 5.539, 15.796], [1.347, 2.421, 22.894], [1.502, 7.377, 20.874], [1.347, 9.112, 24.415], [8.346, 1.054, 24.37], [2.126, 5.659, 16.766], [10.044, 0.981, 20.321], [10.096, 10.257, 23.993], [3.099, 3.533, 22.609], [10.098, 3.533, 22.607], [8.345, 9.113, 24.412], [4.852, 3.863, 24.42], [2.458, 6.611, 18.54], [0.323, 9.636, 17.328], [4.77, 7.46, 20.767], [4.488, 4.812, 20.35], [4.845, 1.054, 24.365], [10.098, 8.783, 22.603], [3.098, 8.784, 22.603], [3.315, 4.204, 18.025], [8.348, 7.671, 22.888], [2.713, 5.857, 20.372], [1.683, 1.249, 17.938], [4.847, 7.672, 22.888], [3.099, 5.007, 23.995], [4.946, 10.268, 20.63], [1.349, 6.302, 24.363], [0.544, 9.534, 14.903], [6.179, 5.937, 20.241], [0.907, 3.978, 17.115], [3.467, 7.036, 16.044], [1.097, 0.69, 16.178], [1.417, 2.035, 20.802], [8.349, 3.864, 24.42], [8.43, 7.073, 15.319], [10.095, 6.254, 22.408], [9.095, 4.761, 18.372], [8.348, 2.42, 22.895], [5.886, 2.494, 20.136], [1.347, 3.861, 24.423], [3.09, 1.005, 22.408], [8.126, 5.618, 20.589], [3.098, 6.256, 22.409], [10.094, 1.005, 22.41], [2.861, 0.438, 20.325], [4.848, 9.111, 24.416], [6.595, 1.005, 22.409], [9.431, 3.163, 17.174], [3.133, 9.38, 18.938], [1.345, 1.053, 24.367], [6.6, 6.255, 22.405], [6.601, 3.534, 22.606], [3.096, 10.258, 23.993], [7.58, 5.996, 17.235], [0.275, 8.154, 12.598], [5.529, 2.42, 17.102], [2.362, 1.772, 15.067], [4.976, 3.343, 18.666], [6.325, 4.686, 18.583], [8.127, 3.988, 15.909], [9.732, 8.334, 16.385], [3.118, 4.656, 15.087], [4.476, 6.447, 14.621], [3.532, 7.653, 13.316], [6.273, 7.288, 18.72], [8.656, 8.777, 11.163], [2.236, 3.321, 13.926], [8.164, 1.71, 17.961], [8.973, 2.44, 13.723], [8.27, 9.62, 16.311], [1.0, 10.096, 20.293], [1.034, 8.306, 18.959], [3.546, 2.087, 19.44], [5.911, 7.731, 14.504], [4.788, 9.874, 12.555], [6.094, 3.493, 15.067], [2.485, 4.764, 12.583]]}, "run_times": ["melt and quench of 2 cells with the learned potential PET-MAD, 64 runs (168 atoms): 2,312 to 5,656 s each on 4 vCPUs (AMD EPYC, Intel Xeon).", "r²SCAN relaxation in VASP, 128 runs (168 atoms): 1,260 to 5,704 s each on 16 vCPUs (AMD EPYC, Intel Xeon).", "HSE06 single point in VASP, 4 runs (168 atoms): 2,047 to 4,325 s each on 16 vCPUs (AMD EPYC)."]}